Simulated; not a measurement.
{"formula": "VGaAsO", "space_group": "P4/nmm", "property": "magnetocrystalline anisotropy and orbital moments", "method": {"name": "r²SCAN with spin–orbit coupling, in the projected form, by second variation, summed by tetrahedra", "program": "dft", "known_error": "On 20 ferromagnetic metals in our tests, given their measured structures and orders, it had the measured easy direction for 16 and the anisotropy constant within a factor of two for 10, but another order can reverse its sign. r²SCAN has no unique form for spins that can tilt. On 60 random magnets with small cells, in the DFT code but with smearing, older PAW data and coarser k-meshes, the spin–orbit part in its multicollinear form, which we trust less, differed from the projected form's by a median of 21%, and had the other sign for 6. In the projected form, second variation came within 10% of self-consistent runs for 56 of the 58 of those that had both."}, "notes": ["These values belong to the calculated collinear order, which may well not be the real one, and another order would have others.", "In the calculated order, spins are opposed in half of the V–V pairs at 2.93 Å and in all at 4.11 Å. The real crystal's pattern can be another.", "The anisotropy is for 0 K, and includes the dipolar energy. We haven't tested the orbital moments against measurements.", "The remaining notes are on the crystal's structure and ground state.", "r²SCAN can give a metal moments that are too large, or that the real one lacks, and can choose the wrong order."], "caution": "The crystal's structure or ground state is in some doubt; see the notes after the results.", "structure": {"origin_choice": 2, "cell": {"a": 4.105, "c": 8.451}, "sites": [["V", "2c", 0.25, 0.25, 0.5255], ["Ga", "2a", 0.75, 0.25, 0], ["As", "2c", 0.25, 0.25, 0.8294], ["O", "2b", 0.75, 0.25, 0.5]], "relaxed_in": "r²SCAN", "starting_structure": "a calculated one from the Open Quantum Materials Database"}, "values": {"anisotropy_constant_MJ_per_m3": -0.18, "anisotropy_energy_meV_per_magnetic_atom": -0.079, "easy_plane_at_right_angles_to": "c", "direction_is_clear_of_the_k_point_error": true, "orbital_moments_μB": {"spins along c": {"V": -0.013}, "spins along [110]": {"V": -0.036}}}, "ground_state": {"method": "r²SCAN", "program": "dft", "energy_above_hull_meV_per_atom": 341, "magnetic_order": "antiferromagnetic"}, "notes_on_the_results": {"notes": ["Spin–orbit coupling is added to the collinear state by second variation. In r²SCAN the spin moments within atomic spheres are V ±1.81 μB.", "The spins lie in the plane at right angles to c. Along c they cost 0.079 meV per magnetic atom more, so K = −0.177 MJ/m³, to within about 0.002 from the k-points and how they are summed. The order has less symmetry than the crystal, and these directions are for one of its domains.", "In meV per magnetic atom, the energy along [110] less that along c is made of −0.055 from spin–orbit coupling in second variation with smearing, +0.000 from removing the smearing and −0.023 from the dipolar fields between the atoms (without a sample's shape). Half the change in each element's spin–orbit energy is V −0.061, Ga −0.002, As +0.003, O +0.003. That splits what two elements cause together equally between them, and would add up to the first part if second order were exact.", "Orbital moments are means over a site's atoms, projected on orthogonalised (Löwdin) atomic orbitals, in second variation, and positive where parallel to the atom's spin.", "The dipolar part is summed over the spin density of the run without spin–orbit coupling. It leaves out each atom's field on itself, taking an atom to be all the points that lie nearest to it. With touching spheres as the atoms, it would be −0.016 meV per magnetic atom, in place of −0.023.", "In its projected form, r²SCAN sees the spin density only along the direction that is being tested, so a tilt of the spins away from that direction has no exchange field.", "The finest k-mesh has 1,960 points. The directions' energies are summed on it by tetrahedra, which have no smearing but converge more slowly with the k-mesh. The density, the spin and orbital moments and the elements' shares have a Gaussian smearing of 0.1 eV. The PAW data and the cutoff, of 594 eV, are the defaults of the DFT code.", "The remaining notes are on the crystal's structure and ground state.", "The crystal's relaxation moved far from the starting structure.", "In its magnetic order, a distortion strains the crystal by up to 0.4%, which is averaged out in the structure that is given."]}, "run_times": {"this_property": ["r²SCAN single point (16 atoms, 245 k-points, spin-polarised): 24 s on 8 vCPUs (Intel Xeon).", "NumPy and SciPy, dipolar sum over the spin density: 6 s on 8 vCPUs (Intel Xeon).", "r²SCAN single point with force-theorem magnetic anisotropy, continued from the converged state (16 atoms, 245 k-points, 1,960-point k-mesh for the non-self-consistent bands, spin-polarised): 7.4 min on 8 vCPUs (Intel Xeon).", "Together these used 63 vCPU-minutes."]}}